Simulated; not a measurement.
{"formula": "Al10Si2O19", "space_group": "Pm", "property": "relaxed structure and formation energy", "method": {"name": "r²SCAN", "program": "dft", "known_error": "On oxides and halides in our tests, it missed measured formation enthalpies by 0.07 eV per atom and volumes by 1% on average. Its competing phases and elements may have used any of our builds. Put on one zero, their energies agreed within 0.13 meV per atom in nine of ten, but about one magnetic run in fifty ended in another state."}, "notes": ["A learned potential took the relaxation's first steps, and DFT finished it. No distortion of lower symmetry was looked for, except any that an order of spins or orbitals brings, so the crystal may be unstable against one.", "The hull is built from a list of measured and predicted phases of these elements, in the same method. Most of those were relaxed by a learned potential and then loosely by DFT, which in a few left the potential's cell as it was.", "A label such as Al1 counts that element's sites, in the structure's order.", "The formation energy is relative to fcc Al, diamond Si and O₂ molecules.", "The relaxed crystal is itself among the listed phases, one from the Materials Project.", "The gap in r²SCAN is typically 20 to 30% too narrow, by our tests."], "values": {"formation_energy_eV_per_atom": -3.168, "energy_above_hull_meV_per_atom": 88, "cohesive_energy_eV_per_atom": 6.37, "band_gap_eV": 4.44, "gap_is_direct": true, "least_direct_gap_eV": 4.44, "density_g_per_cm3": 3.03, "volume_Å3_per_atom": 11.12, "magnetic_order": "none", "dimensions_of_bonding": 3, "is_polar": true, "nearest_neighbours_Å": {"Si–O": 1.59, "Al–O": 1.71}, "neighbours": {"Al1, Al2, Al3, Al4 and Al5": "4 O at 1.71 to 1.93 Å [AlO₄ tetrahedron, uneven bonds, angles 97 to 117°]", "Al6": "4 O (1 at 1.74, 2 at 1.75 and 1 at 1.77 Å) [AlO₄ tetrahedron, angles 99 to 113°]", "Al7 and Al10": "6 O at 1.87 to 2.11 Å [AlO₆ octahedron, uneven bonds, angles 80 to 102°]", "Al8": "6 O (1 at 1.87, 4 at 1.89 and 1 at 2.33 Å) [AlO₆ octahedron, uneven bonds, angles 77 to 101°]", "Al9": "6 O (1 at 1.88, 2 at 1.90 and 3 at 1.93 Å) [AlO₆ octahedron, angles 81 to 100°]", "Si1 and Si2": "4 O at 1.59 to 1.71 Å [SiO₄ tetrahedron, angles 104 to 122°]", "O1, O2, O6, O10 and O11": "3 Al at 1.73 to 1.90 Å", "O3": "1 Si at 1.59 Å and 1 Al at 1.77 Å (Si–O–Al 117°)", "O4, O7 and O8": "1 Si at 1.60 to 1.64 Å and 2 Al at 1.86 to 1.95 Å", "O5": "3 Al (1 at 1.71 and 2 at 1.93 Å)", "O9, O12, O13, O16, O18 and O19": "3 Al at 1.73 to 1.93 Å", "O14 and O15": "2 Si at 1.66 to 1.71 Å (116 to 122° apart) and 1 Al at 2.11 to 2.33 Å", "O17": "3 Al (2 at 1.74 and 1 at 1.97 Å, the nearest two 113° apart)"}, "shortest_distances_of_other_pairs_Å": {"Al–Si": 2.87, "Al–Al": 2.91, "Si–Si": 2.91}, "lowest_mixture_of_other_formulas": [{"formula": "Al2SiO5", "space_group": "P-1", "share_of_atoms": 0.516, "formation_energy_eV_per_atom": -3.207, "structure_is_from": "the Materials Project"}, {"formula": "Al2O3", "space_group": "R-3c", "share_of_atoms": 0.484, "formation_energy_eV_per_atom": -3.308, "structure_is_from": "the Materials Project"}], "energy_above_that_mixture_meV_per_atom": 88}, "measured": ["Measured on Al5SiO9.5 (alloy, mullite, Pbam): density 3.11 g/cm³ (single crystal, 298 K).", "Measured on Al5SiO9.5 (alloy, mullite, Pbam): density 3.1 g/cm³ (single crystal, 298 K)."], "structure": {"cell": {"a": 7.392, "b": 2.907, "c": 16.04, "beta": 90.09}, "sites": [["Al", "1a", 0, 0, 0], ["Al", "1a", 0.0256, 0, 0.2399], ["Al", "1a", 0.0871, 0, 0.5488], ["Al", "1a", 0.5062, 0, 0.5267], ["Al", "1a", 0.5989, 0, 0.9764], ["Al", "1a", 0.897, 0, 0.8201], ["Al", "1b", 0.2395, 0.5, 0.3914], ["Al", "1b", 0.2623, 0.5, 0.8842], ["Al", "1b", 0.7388, 0.5, 0.1352], ["Al", "1b", 0.7685, 0.5, 0.6535], ["Si", "1a", 0.3919, 0, 0.6997], ["Si", "1a", 0.4129, 0, 0.2333], ["O", "1a", 0.1238, 0, 0.3416], ["O", "1a", 0.1278, 0, 0.8415], ["O", "1a", 0.229, 0, 0.1821], ["O", "1a", 0.3072, 0, 0.6049], ["O", "1a", 0.3785, 0, 0.4377], ["O", "1a", 0.4217, 0, 0.9029], ["O", "1a", 0.5979, 0, 0.1801], ["O", "1a", 0.6063, 0, 0.6854], ["O", "1a", 0.8134, 0, 0.9234], ["O", "1a", 0.8714, 0, 0.0901], ["O", "1a", 0.912, 0, 0.6215], ["O", "1b", 0.0923, 0.5, 0.4908], ["O", "1b", 0.1272, 0.5, 0.9827], ["O", "1b", 0.3403, 0.5, 0.7435], ["O", "1b", 0.4198, 0.5, 0.2897], ["O", "1b", 0.5917, 0.5, 0.0359], ["O", "1b", 0.6265, 0.5, 0.5494], ["O", "1b", 0.8432, 0.5, 0.765], ["O", "1b", 0.8971, 0.5, 0.2271]], "relaxed_in": "r²SCAN", "before_relaxation": {"source": "a calculated one from the Materials Project", "space_group": "Pm", "cell": {"a": 7.485, "b": 2.95, "c": 16.05, "beta": 90.19}, "sites": [["Al", "1a", 0, 0, 0], ["Al", "1a", 0.0221, 0, 0.2387], ["Al", "1a", 0.0922, 0, 0.5504], ["Al", "1a", 0.5065, 0, 0.5285], ["Al", "1a", 0.6016, 0, 0.975], ["Al", "1a", 0.9015, 0, 0.8185], ["Al", "1b", 0.2391, 0.5, 0.3914], ["Al", "1b", 0.2635, 0.5, 0.8836], ["Al", "1b", 0.7344, 0.5, 0.1348], ["Al", "1b", 0.7721, 0.5, 0.6526], ["Si", "1a", 0.399, 0, 0.7034], ["Si", "1a", 0.4075, 0, 0.2326], ["O", "1a", 0.1238, 0, 0.3411], ["O", "1a", 0.1314, 0, 0.8398], ["O", "1a", 0.2249, 0, 0.1801], ["O", "1a", 0.3098, 0, 0.6084], ["O", "1a", 0.3772, 0, 0.4388], ["O", "1a", 0.4212, 0, 0.9032], ["O", "1a", 0.5932, 0, 0.1794], ["O", "1a", 0.6113, 0, 0.6866], ["O", "1a", 0.8153, 0, 0.922], ["O", "1a", 0.8681, 0, 0.0901], ["O", "1a", 0.9134, 0, 0.6208], ["O", "1b", 0.096, 0.5, 0.4925], ["O", "1b", 0.1254, 0.5, 0.9824], ["O", "1b", 0.3501, 0.5, 0.7478], ["O", "1b", 0.4164, 0.5, 0.2892], ["O", "1b", 0.5929, 0.5, 0.0342], ["O", "1b", 0.6266, 0.5, 0.5495], ["O", "1b", 0.8499, 0.5, 0.7639], ["O", "1b", 0.8941, 0.5, 0.2272]]}}, "notes_on_the_results": {"notes": ["Through its 4 to 6 O, each Al shares edges with 0 to 2 Al, and corners with 6 to 8 Al (Al–O–Al 110 to 139°) and 0 to 2 Si. Through its 4 O, Si1 shares corners with 6 Al and 2 Si (Si–O–Si 122°). Through its 4 O, Si2 shares corners with 5 Al and 2 Si (Si–O–Si 116°).", "Another structure of this formula, one from the Materials Project in space group Pm too but with its atoms arranged differently, lies 13 meV per atom below the crystal. That structure has a formation energy of −3.181 eV per atom and 11.2 Å³ per atom, and is listed with 31 atoms in its primitive cell. On its own mesh of k-points, that structure's gap is 4.7 eV in r²SCAN.", "No moments survive from a start with parallel spins.", "The band gap is direct, at Γ. The valence bands are as high at the zone-boundary point k = (0.5, 0, −0.5), to within 0.01 eV. Here k is in the reciprocal axes of the conventional cell."]}, "run_times": {"relaxation_and_ground_state": ["The learned potential PET-MAD, first guess at the structure, which DFT may not use (31 atoms): 26 s on 4 vCPUs (AMD EPYC).", "r²SCAN single point, 2 runs (31 atoms): 10 s (30 k-points, spin-polarised) and 17 s (120 k-points) on 16 vCPUs (AMD EPYC).", "r²SCAN relaxation (31 atoms, 30 k-points, 8 steps): 16 s on 16 vCPUs (AMD EPYC).", "r²SCAN single point with band energies, 2 runs (31 atoms, 30 k-points): 11 s (bands at 15 k-points) and 31 s (bands at 86 k-points) on 16 vCPUs (AMD EPYC).", "Together these used 24 vCPU-minutes."]}}